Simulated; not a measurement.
{"formula": "Ba(O2)3", "space_group": "Pbca", "property": "phonon spectrum", "method": {"name": "harmonic phonons by finite displacements in r²SCAN", "program": "Our DFT code for the forces and phonopy 4.13 for the dynamical matrices, with our own scripts for the force constants, their interpolation and the sums", "known_error": "In our tests of r²SCAN, 11 of 136 crystals with a measured structure had an imaginary mode, and in 7 crystals whose lowest mode was at 20i to 73i cm⁻¹, VASP's lay within 9 cm⁻¹ of it. Those tests had phonopy's usual interpolation, and not this one, which hasn't been tested against measurement. It's least sure for the softest sound waves, which it can make too stiff or too soft, above all in layers, chains or molecules."}, "notes": ["The force constants are from frozen waves at 8 distinct wavevectors, on a superlattice that is at least 14 Å across. The softest waves were calculated again with more k-points.", "The electrons are smeared by 0.15 eV, which weakens any anomaly that comes from the Fermi surface.", "The zone's boundary is listed only where a wave doubles the cell.", "The forces are those of its calculated ferrimagnetic order at 0 K.", "The k-points can move a metal's low modes far: in our tests a denser mesh raised one by half in one metal, and made a large imaginary one real in another.", "The spectrum is that of this magnetic state, and weak moments that the real metal lacks could hide an instability.", "A negative frequency is an imaginary one.", "Wavevectors q are in the reciprocal axes of the conventional cell.", "The remaining notes are on the crystal's structure and ground state.", "r²SCAN can give a metal moments that are too large, or that the real one lacks, and can choose the wrong order."], "caution": "Some of these results are doubtful; see the notes after them.", "structure": {"cell": {"a": 7.275, "b": 7.117, "c": 16.844}, "sites": [["Ba", "8c", 0.0484, 0.2445, 0.146], ["O", "8c", 0.0813, 0.6951, 0.5149], ["O", "8c", 0.1416, 0.8369, 0.2229], ["O", "8c", 0.182, 0.0593, 0.3858], ["O", "8c", 0.1146, 0.6544, 0.2107], ["O", "8c", 0.1966, 0.0629, 0.8698], ["O", "8c", 0.1647, 0.5618, 0.5484]], "relaxed_in": "r²SCAN", "starting_structure": "a calculated one from the Materials Project"}, "values": {"has_imaginary_modes": true, "most_imaginary_frequency_cm-1": -27, "most_imaginary_at": "q = (1/2, 0, 0)", "highest_frequency_cm-1": 1394, "optical_frequencies_at_gamma_cm-1": [-21, 11, 16, 21, 22, 23, 23, 29, 32, 33, 43, 47, 49, 54, 54, 58, 58, 59, 59, 60, 61, 63, 65, 68, 68, 74, 74, 75, 77, 80, 82, 84, 85, 86, 86, 88, 88, 89, 90, 93, 93, 96, 96, 96, 98, 98, 100, 102, 102, 103, 103, 109, 111, 113, 113, 113, 114, 121, 124, 124, 127, 129, 130, 131, 132, 133, 138, 143, 143, 144, 144, 147, 148, 152, 152, 152, 153, 153, 157, 157, 157, 157, 157, 158, 159, 161, 163, 163, 166, 166, 170, 172, 178, 178, 179, 179, 179, 180, 181, 181, 183, 183, 184, 195, 195, 195, 195, 196, 196, 198, 199, 199, 199, 205, 205, 208, 208, 227, 228, 229, 230, 234, 235, 235, 236, 239, 240, 243, 245, 252, 252, 254, 256, 282, 283, 285, 285, 294, 294, 296, 297, 1170, 1170, 1176, 1177, 1180, 1183, 1183, 1184, 1186, 1187, 1191, 1194, 1194, 1196, 1212, 1217, 1281, 1288, 1295, 1315, 1339, 1339, 1373, 1394], "frequencies_at_zone_boundary_cm-1": {"q = (1/2, 0, 0)": [-27, -27, -27, -27, 25, 25, 28, 28, 33, 33, 39, 39, 40, 40, 51, 51, 52, 52, 52, 52, 59, 59, 65, 65, 71, 71, 71, 71, 73, 73, 73, 73, 80, 80, 82, 82, 83, 83, 86, 86, 86, 86, 88, 88, 94, 94, 97, 97, 100, 100, 102, 102, 104, 104, 106, 106, 110, 110, 113, 113, 122, 122, 124, 124, 134, 134, 135, 135, 138, 138, 139, 139, 145, 145, 149, 149, 150, 150, 155, 155, 155, 155, 157, 157, 158, 158, 160, 160, 161, 161, 162, 162, 170, 170, 170, 170, 178, 178, 178, 178, 180, 180, 181, 181, 187, 187, 187, 187, 196, 196, 197, 197, 198, 198, 199, 199, 219, 219, 219, 219, 224, 224, 225, 225, 235, 235, 235, 235, 242, 242, 242, 242, 253, 253, 253, 253, 289, 289, 289, 289, 291, 291, 291, 291, 1171, 1171, 1172, 1172, 1182, 1182, 1183, 1183, 1191, 1191, 1192, 1192, 1204, 1204, 1206, 1206, 1292, 1292, 1293, 1293, 1354, 1354, 1357, 1357], "q = (1/2, 0, 1/2)": [-27, -27, -27, -27, 28, 28, 28, 28, 35, 35, 35, 35, 45, 45, 45, 45, 53, 53, 53, 53, 62, 62, 62, 62, 68, 68, 68, 68, 77, 77, 77, 77, 81, 81, 81, 81, 84, 84, 84, 84, 87, 87, 87, 87, 95, 95, 95, 95, 102, 102, 102, 102, 105, 105, 105, 105, 111, 111, 111, 111, 124, 124, 124, 124, 133, 133, 133, 133, 140, 140, 140, 140, 148, 148, 148, 148, 152, 152, 152, 152, 155, 155, 155, 155, 159, 159, 159, 159, 162, 162, 162, 162, 170, 170, 170, 170, 178, 178, 178, 178, 180, 180, 180, 180, 187, 187, 187, 187, 197, 197, 197, 197, 199, 199, 199, 199, 219, 219, 219, 219, 224, 224, 224, 224, 235, 235, 235, 235, 242, 242, 242, 242, 253, 253, 253, 253, 289, 289, 289, 289, 291, 291, 291, 291, 1172, 1172, 1172, 1172, 1182, 1182, 1182, 1182, 1192, 1192, 1192, 1192, 1205, 1205, 1205, 1205, 1292, 1292, 1292, 1292, 1356, 1356, 1356, 1356], "q = (0, 0, 1/2)": [-17, -17, 14, 14, 19, 19, 20, 20, 23, 23, 36, 36, 39, 39, 40, 40, 50, 50, 58, 58, 60, 60, 62, 62, 64, 64, 71, 71, 72, 72, 74, 74, 84, 84, 84, 84, 85, 85, 89, 89, 90, 90, 93, 93, 95, 95, 97, 97, 100, 100, 101, 101, 102, 102, 111, 111, 111, 111, 114, 114, 123, 123, 125, 125, 130, 130, 131, 131, 134, 134, 142, 142, 148, 148, 149, 149, 150, 150, 150, 150, 156, 156, 156, 156, 158, 158, 159, 159, 164, 164, 165, 165, 165, 165, 174, 174, 179, 179, 180, 180, 181, 181, 182, 182, 182, 182, 195, 195, 196, 196, 196, 196, 199, 199, 199, 199, 205, 205, 208, 208, 228, 228, 230, 230, 234, 234, 236, 236, 240, 240, 244, 244, 252, 252, 255, 255, 282, 282, 285, 285, 294, 294, 297, 297, 1170, 1170, 1176, 1176, 1182, 1182, 1183, 1183, 1187, 1187, 1193, 1193, 1195, 1195, 1214, 1214, 1283, 1283, 1305, 1305, 1339, 1339, 1384, 1384], "q = (0, 1/2, 0)": [11, 11, 30, 30, 32, 32, 35, 35, 38, 38, 40, 40, 40, 40, 43, 43, 52, 52, 57, 57, 58, 58, 69, 69, 70, 70, 72, 72, 75, 75, 82, 82, 85, 85, 86, 86, 88, 88, 90, 90, 94, 94, 94, 94, 98, 98, 104, 104, 105, 105, 106, 106, 109, 109, 111, 111, 111, 111, 117, 117, 123, 123, 125, 125, 133, 133, 137, 137, 145, 145, 147, 147, 148, 148, 150, 150, 153, 153, 154, 154, 155, 155, 156, 156, 159, 159, 160, 160, 164, 164, 164, 164, 165, 165, 167, 167, 178, 178, 178, 178, 180, 180, 181, 181, 197, 197, 198, 198, 198, 198, 200, 200, 203, 203, 203, 203, 208, 208, 208, 208, 229, 229, 229, 229, 239, 239, 239, 239, 241, 241, 241, 241, 253, 253, 254, 254, 284, 284, 284, 284, 296, 296, 296, 296, 1183, 1183, 1185, 1185, 1187, 1187, 1189, 1189, 1197, 1197, 1199, 1199, 1255, 1255, 1261, 1261, 1266, 1266, 1270, 1270, 1353, 1353, 1357, 1357], "q = (1/2, 1/2, 1/2)": [12, 12, 12, 12, 28, 28, 28, 28, 39, 39, 39, 39, 50, 50, 50, 50, 54, 54, 54, 54, 63, 63, 63, 63, 71, 71, 71, 71, 77, 77, 77, 77, 89, 89, 89, 89, 90, 90, 90, 90, 98, 98, 98, 98, 101, 101, 101, 101, 104, 104, 104, 104, 112, 112, 112, 112, 114, 114, 114, 114, 128, 128, 128, 128, 128, 128, 128, 128, 144, 144, 144, 144, 148, 148, 148, 148, 153, 153, 153, 153, 157, 157, 157, 157, 158, 158, 158, 158, 165, 165, 165, 165, 166, 166, 166, 166, 179, 179, 179, 179, 179, 179, 179, 179, 197, 197, 197, 197, 199, 199, 199, 199, 201, 201, 201, 201, 222, 222, 222, 222, 223, 223, 223, 223, 239, 239, 239, 239, 240, 240, 240, 240, 253, 253, 253, 253, 290, 290, 290, 290, 291, 291, 291, 291, 1185, 1185, 1185, 1185, 1187, 1187, 1187, 1187, 1201, 1201, 1201, 1201, 1257, 1257, 1257, 1257, 1267, 1267, 1267, 1267, 1351, 1351, 1351, 1351], "q = (1/2, 1/2, 0)": [15, 15, 15, 15, 27, 27, 27, 27, 41, 41, 41, 41, 48, 48, 48, 48, 53, 53, 53, 53, 64, 64, 64, 64, 71, 71, 71, 71, 77, 77, 77, 77, 88, 88, 88, 88, 90, 90, 90, 90, 98, 98, 98, 98, 100, 100, 100, 100, 105, 105, 105, 105, 110, 110, 110, 110, 115, 115, 115, 115, 127, 127, 127, 127, 130, 130, 130, 130, 144, 144, 144, 144, 148, 148, 148, 148, 152, 152, 152, 152, 157, 157, 157, 157, 160, 160, 160, 160, 163, 163, 163, 163, 167, 167, 167, 167, 179, 179, 179, 179, 179, 179, 179, 179, 198, 198, 198, 198, 199, 199, 199, 199, 201, 201, 201, 201, 222, 222, 222, 222, 223, 223, 223, 223, 239, 239, 239, 239, 240, 240, 240, 240, 253, 253, 253, 253, 290, 290, 290, 290, 291, 291, 291, 291, 1185, 1185, 1185, 1185, 1187, 1187, 1187, 1187, 1201, 1201, 1201, 1201, 1257, 1257, 1257, 1257, 1267, 1267, 1267, 1267, 1351, 1351, 1351, 1351], "q = (0, 1/2, 1/2)": [24, 24, 24, 24, 36, 36, 36, 36, 38, 38, 38, 38, 42, 42, 42, 42, 49, 49, 49, 49, 64, 64, 64, 64, 73, 73, 73, 73, 78, 78, 78, 78, 86, 86, 86, 86, 89, 89, 89, 89, 94, 94, 94, 94, 100, 100, 100, 100, 107, 107, 107, 107, 110, 110, 110, 110, 114, 114, 114, 114, 124, 124, 124, 124, 135, 135, 135, 135, 144, 144, 144, 144, 152, 152, 152, 152, 153, 153, 153, 153, 156, 156, 156, 156, 159, 159, 159, 159, 163, 163, 163, 163, 167, 167, 167, 167, 178, 178, 178, 178, 180, 180, 180, 180, 198, 198, 198, 198, 199, 199, 199, 199, 203, 203, 203, 203, 208, 208, 208, 208, 229, 229, 229, 229, 239, 239, 239, 239, 241, 241, 241, 241, 253, 253, 253, 253, 284, 284, 284, 284, 296, 296, 296, 296, 1184, 1184, 1184, 1184, 1188, 1188, 1188, 1188, 1198, 1198, 1198, 1198, 1257, 1257, 1257, 1257, 1269, 1269, 1269, 1269, 1355, 1355, 1355, 1355]}, "dispersion_cm-1": {"(ζ, 0, 0)": {"ζ = 0": [-21, 0, 0, 0, 11, 16, 21, 22, 23, 23, 29, 32, 33, 43, 47, 49, 54, "…", 1315, 1339, 1339, 1373, 1394], "ζ = 1/4*": [-26, -23, -15, -10, 15, 23, 27, 30, 31, 32, 32, 36, 37, 41, 45, 48, "…", 1307, 1342, 1342, 1368, 1381], "ζ = 3/8*": [-28, -27, -23, -22, 20, 25, 31, 31, 32, 34, 34, 36, 40, 47, 48, "…", 1299, 1347, 1348, 1361, 1370], "ζ = 1/2": [-27, -27, -27, -27, 25, 25, 28, 28, 33, 33, 39, 39, 40, 40, 51, 51, 52, 52, 52, 52, 59, 59, 65, 65, 71, 71, 71, 71, 73, 73, "…", 1206, 1206, 1292, 1292, 1293, 1293, 1354, 1354, 1357, 1357]}, "(0, ζ, 0)": {"ζ = 0": [-21, 0, 0, 0, 11, 16, 21, 22, 23, 23, 29, 32, 33, 43, 47, 49, 54, "…", 1315, 1339, 1339, 1373, 1394], "ζ = 1/4*": [-3, 14, 15, 17, 24, 26, 29, 30, 31, 32, 34, 36, 39, 41, 49, "…", 1304, 1342, 1342, 1368, 1382], "ζ = 1/2": [11, 11, 30, 30, 32, 32, 35, 35, 38, 38, 40, 40, 40, 40, 43, 43, 52, 52, 57, 57, 58, 58, 69, 69, 70, 70, 72, 72, 75, 75, "…", 1261, 1261, 1266, 1266, 1270, 1270, 1353, 1353, 1357, 1357]}, "(0, 0, ζ)": {"ζ = 0": [-21, 0, 0, 0, 11, 16, 21, 22, 23, 23, 29, 32, 33, 43, 47, 49, 54, "…", 1315, 1339, 1339, 1373, 1394], "ζ = 1/4*": [-20, -11, 7, 14, 15, 17, 18, 22, 23, 23, 29, 34, 35, 44, 45, "…", 1299, 1312, 1339, 1339, 1377, 1391], "ζ = 1/2": [-17, -17, 14, 14, 19, 19, 20, 20, 23, 23, 36, 36, 39, 39, 40, 40, 50, 50, 57, 57, 60, 60, 62, 62, 64, 64, 71, 71, 72, 72, "…", 1214, 1214, 1283, 1283, 1305, 1305, 1339, 1339, 1384, 1384]}}, "density_of_states": {"bin_width_cm-1": 100, "percent_of_modes": [27, 40, 18, 0, 0, 0, 0, 0, 0, 0, 0, 7, 5, 3], "percent_imaginary": 0.8}, "mean_frequency_cm-1": null, "zero_point_energy_meV_per_atom": null, "vibrational_entropy_J_per_K_mol_atoms": null, "isochoric_heat_capacity_J_per_K_mol_atoms": null}, "ground_state": {"method": "r²SCAN", "program": "our DFT code", "energy_above_hull_meV_per_atom": 84, "magnetic_order": "ferrimagnetic", "kind_of_order_is_decided_in_this_method": false}, "notes_on_the_results": {"notes": ["For the interpolation, each force constant is shared among its pair's periodic images, with weights that fall as the seventh power of their distance, and the shares are then adjusted to meet Born and Huang's conditions of rotational invariance and zero stress. That leaves the modes at the superlattice's own wavevectors as they were calculated.", "There are imaginary modes at 4 of the 8 wavevectors that were calculated. The lowest calculated mode is 27i cm⁻¹ at q = (1/2, 0, 0). It has 82% of its kinetic energy on Ba and 18% on O, and moves the atoms mostly along b. Ba moves furthest. So in r²SCAN the crystal would distort at 0 K, but that functional can invent such a mode in a magnetic metal. In our test it gave a stable ferromagnet (hcp Co) a mode of about 250i cm⁻¹ in two codes, where PBEsol has a real one at 266 cm⁻¹.", "The sums over the modes don't count as values, since they need every mode to be real. With every imaginary mode, which is 0.8% of all, taken as a real one of the same size, the sums over the zone give a mean frequency of 299 cm⁻¹, a zero-point energy of 55.6 meV per atom, and at 298 K an entropy of 33.9 and a heat capacity of 20.7 J/(K·mol of atoms). The lowest gap in the spectrum runs from 245 to 252 cm⁻¹.", "It's calculated as a metal, without LO–TO splitting, so if the real crystal has a gap, the top of each band of modes may be too low.", "The dispersion's lines are in the reciprocal axes of the conventional cell, and run from Γ up to the wave that doubles the primitive cell. A point with * is interpolated, which is least sure for the lowest branches, and can make a real mode imaginary, or an imaginary one real. A mode with * that lies below the lowest calculated one may be the interpolation's own error. Only the lowest and the highest modes are listed, and … stands for the rest.", "The remaining notes are on the crystal's structure and ground state.", "The crystal's relaxation moved far from the starting structure.", "Started from a learned potential's guess instead, DFT relaxes the crystal into another form, with space group Pbca and 16.20 Å³ per atom, which is 9 meV per atom lower.", "Another structure of this formula, one from the Materials Project in space group Pbca too but with its atoms arranged differently, lies 13 meV per atom below the crystal.", "The crystal's O₂ or O₃ groups have unpaired electrons, which r²SCAN spreads into a band. The superoxides of K, Rb and Cs are really insulators (Kováčik et al., 2012, arXiv:1206.1423), and this crystal may well be one too."]}, "run_times": {"this_property": ["Our DFT code, r²SCAN single point, 384 runs (spin-polarised): from 60 s (56 atoms, 64 k-points) to 31 min (112 atoms, 72 k-points) on 16 vCPUs, summing to 61 h.", "phonopy, phonon spectrum and thermal properties from given force constants (56 atoms): 5 s on 4 vCPUs (Intel Xeon).", "phonopy, phonon spectrum and thermal properties from given force constants (56 atoms): 44 s on 1 vCPU (Intel Xeon).", "phonopy, phonon density of states from given force constants (56 atoms): 3 s on 1 vCPU (Intel Xeon).", "phonopy, phonon dispersion from given force constants (56 atoms): 1 s on 1 vCPU (Intel Xeon).", "Together these used 976 vCPU-hours."]}}